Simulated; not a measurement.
{"formula": "Ca2Ni3Al9", "space_group": "C2/c", "property": "plasma frequency and Fermi velocity", "method": {"name": "r²SCAN", "program": "The DFT code and BoltzTraP2 26.3.1", "known_error": "In our tests on 28 metals, its plasma frequencies missed the measured ones by 13% in the median and were mostly too high, most of all in the magnets Fe and FeSn, at 1.7 and 2.6 times the measured."}, "notes": ["BoltzTraP2 interpolated the bands from 396 irreducible k-points. The sums over the Fermi surface are at 300 K, without spin–orbit coupling. The plasma frequency is Drude's, unscreened. All electrons are taken to have one mean free path λ, which isn't calculated. Correlations that make electrons heavier are left out."], "values": {"plasma_frequency_eV": 3.02, "rms_fermi_velocity_1e5_m_per_s": 5.5, "resistivity_times_mean_free_path_1e-16_ohm_m2": 31.4, "lowest_plasma_frequency_eV": 1.98, "highest_plasma_frequency_eV": 3.43, "resistivity_times_mean_free_path_along_best_axis_1e-16_ohm_m2": 24.3, "resistivity_times_mean_free_path_along_worst_axis_1e-16_ohm_m2": 66.3}, "structure": {"cell": {"a": 12.883, "b": 7.39, "c": 10.252, "beta": 114.85}, "sites": [["Ca", "8f", 0.1691, 0.0836, 0.2494], ["Ni", "4c", 0.25, 0.25, 0], ["Ni", "8f", 0.0851, 0.2451, 0.5007], ["Al", "4e", 0, 0.3689, 0.25], ["Al", "8f", 0.06, 0.0811, 0.9285], ["Al", "8f", 0.0991, 0.4147, 0.0462], ["Al", "8f", 0.1047, 0.3152, 0.7473], ["Al", "8f", 0.2269, 0.4167, 0.4317]], "relaxed_in": "r²SCAN", "starting_structure": "a calculated one from the Alexandria database"}, "ground_state": {"method": "r²SCAN", "program": "dft", "energy_above_hull_meV_per_atom": 3, "magnetic_order": "none"}, "notes_on_the_results": {"notes": ["The plasma frequency is 3.43 eV along a, 3.43 along b and 1.98 normal to the ab plane, with a root mean square of 3.02. On their own k-mesh, these sums have 0.18 states per eV and atom at the Fermi level.", "The resistivity times λ is 24.3 × 10⁻¹⁶ Ω m² along a, 25.3 along b and 66.3 normal to the ab plane, with a harmonic mean of 31.4."]}, "run_times": {"this_property": ["r²SCAN single point with band energies, 5 runs (28 atoms, 108 k-points): from 19 s (bands at 60 k-points) to 58 s (bands at 320 k-points) on 16 vCPUs (AMD EPYC), summing to 3.3 min.", "BoltzTraP2, band interpolation and Boltzmann transport, 3 runs (28 atoms, 6 bands): from 3 s (60 irreducible k-points) to 4 s (396 irreducible k-points) on 4 vCPUs (AMD EPYC), summing to 11 s.", "Together these used 53 vCPU-minutes."]}}